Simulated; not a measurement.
{"formula": "BaCu6P4", "space_group": "I4/mmm", "property": "electric field gradients and quadrupole couplings", "method": {"name": "r²SCAN", "program": "dft", "known_error": "In our tests on 74 crystals, 83 quadrupole couplings of various elements lay typically 10% from the measured ones, and within 25% four times in five, though small ones can be far off."}, "notes": ["The gradients are for atoms at rest. Vzz is the tensor's principal value of largest size. A coupling is the size of eQVzz/h, for the isotope's tabulated quadrupole moment Q (Stone, IAEA, INDC(NDS)-0833, 2021). A site's number counts its element's sites in the structure's order."], "caution": "Some of these results are doubtful; see the notes after them.", "structure": {"cell": {"a": 3.894, "c": 23.444}, "sites": [["Ba", "2a", 0, 0, 0], ["Cu", "4d", 0, 0.5, 0.25], ["Cu", "8g", 0, 0.5, 0.1335], ["P", "4e", 0, 0, 0.1934], ["P", "4e", 0, 0, 0.419]], "relaxed_in": "r²SCAN", "starting_structure": "a calculated one from the Alexandria database"}, "values": {"sites": {"Ba": {"Vzz_1e21_V_per_m2": -4.67, "asymmetry": 0.0, "isotope": "137Ba", "quadrupole_coupling_size_MHz": 26.6, "highest_NQR_line_MHz": 13.3}, "Cu1": {"Vzz_1e21_V_per_m2": -0.05, "asymmetry": 0.0, "Vzz_axis": "along c", "isotope": "63Cu", "quadrupole_coupling_size_MHz": 0.286, "highest_NQR_line_MHz": 0.143}, "Cu2": {"Vzz_1e21_V_per_m2": -2.83, "asymmetry": 0.25, "Vzz_axis": "at right angles to c", "isotope": "63Cu", "quadrupole_coupling_size_MHz": 15.0, "highest_NQR_line_MHz": 7.6}, "P1": {"Vzz_1e21_V_per_m2": 0.67, "asymmetry": 0.0}, "P2": {"Vzz_1e21_V_per_m2": -0.9, "asymmetry": 0.0}}}, "ground_state": {"method": "r²SCAN", "program": "dft", "energy_above_hull_meV_per_atom": 42, "magnetic_order": "none"}, "notes_on_the_results": {"notes": ["At Cu1, a coarser mesh of k-points changes the gradient by 11%.", "By Löwdin's projections, Cu1's d orbitals hold 9.70 electrons, and dxy + dx²−y² − (dxz + dyz)/2 − dz² is −0.01, with z along the axis of Vzz; Cu2's d orbitals hold 9.68 electrons, and dxy + dx²−y² − (dxz + dyz)/2 − dz² is +0.01, with z along the axis of Vzz. These counts move charge from anions to cations, so they compare only between sites with like neighbours, and to about 0.03 electron. A positive imbalance makes Vzz more positive, but uneven p orbitals, which aren't counted, often outweigh it.", "At Ba, P1 and P2, a coarser mesh of k-points may change the gradient by up to a quarter, or by 0.04 × 10²¹ V/m² where it is small."]}, "run_times": {"this_property": ["r²SCAN single point with electric field gradients (11 atoms, 1,024 k-points): 12 s on 16 vCPUs (AMD EPYC).", "r²SCAN single point with electric field gradients (11 atoms, 675 k-points): 24 s on 4 vCPUs (AMD EPYC).", "r²SCAN single point (11 atoms, 675 k-points): 34 s on 4 vCPUs (AMD EPYC).", "Together these used 7.1 vCPU-minutes."]}}